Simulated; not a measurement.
{"formula": "Ca2Pt3O8", "space_group": "R-3m", "property": "point defect", "of": {"defect": "Pt on Ca's site"}, "method": {"name": "r²SCAN supercell at one k-point, searched from several starting structures in PBEsol, corrected for its size, and set against HSE06's band edges", "program": "VASP 6.6.1, with our DFT code for the band edges and the permittivity, and pydefect 0.10.1 for the correction", "known_error": "This sort of defect wasn't checked systematically, but donors' levels deeper than 0.1 eV were 0.4 eV from measured ones on average, and anion vacancies' 0.6 eV; formation energies were 0.5 eV off for Schottky and Frenkel pairs, nearly all in halides, and a like calculation of neutral oxygen vacancies was 0.8 eV off."}, "notes": ["Charges from +4 to −2 were calculated, in a supercell of 78 atoms whose images lie 10.8 Å apart. There, at one mean-value k-point, away from Γ, VASP relaxed 24 defect structures with PBEsol, and then, with r²SCAN, the best at each charge that the defect held. A relaxation stops, often at its first step in the second functional, once it is predicted to gain under 4 meV more in the first or 8 meV in the second, and that gain is counted. One that runs out of steps may have up to 50 meV left. The size correction (after Kumagai and Oba) uses a static permittivity of 7.4 to 9.5 by axis.", "The remaining notes are on the crystal's structure and ground state.", "In our tests on compounds of Rh, Ir, Pd, Pt or Au with oxygen or a halogen, the gap in r²SCAN was typically 30 to 50% narrower than HSE06's, which may itself be too wide."], "caution": "Some of these results are doubtful; see the notes after them.", "structure": {"cell": {"a": 6.223, "c": 15.366}, "sites": [["Ca", "6c", 0, 0, 0.3548], ["Pt", "9d", 0.5, 0, 0.5], ["O", "6c", 0, 0, 0.1045], ["O", "18h", 0.149, 0.851, 0.2377]], "relaxed_in": "r²SCAN", "starting_structure": "a measured one from the Crystallography Open Database"}, "values": {"host_band_gap_eV": 2.91, "stable_charges": [0, -2], "further_charges_may_be_stable": true, "transition_levels": [{"charges": "0/-2", "above_valence_band_eV": null, "below_conduction_band_eV": null}], "formation_energy_with_fermi_level_at_valence_band_top_eV": {"+1": 2.03, "0": 1.91, "-1": 4.94, "-2": null}, "formation_energy_with_fermi_level_in_mid_gap_eV": 1.91, "growth_for_these_energies": {"chemical_potentials_from_elements_at_0_K_eV": {"Pt": -0.53, "Ca": -6.04}, "in_equilibrium_with": ["solid CaPtO₃ from the Materials Project", "solid CaPt₃O₆ (structure by analogy)"]}, "unpaired_electrons": {"0": 0, "-2": 2}}, "ground_state": {"method": "r²SCAN", "program": "our DFT code", "energy_above_hull_meV_per_atom": 0, "magnetic_order": "none"}, "notes_on_the_results": {"notes": ["Aligned by the mean electrostatic potential, HSE06's valence-band top lies 0.98 eV below r²SCAN's, and its conduction-band bottom 0.56 eV above r²SCAN's, whose gap is 1.37 eV with the supercell's settings. These values leave out spin–orbit coupling, which widens the ground state's gap by 0.06 eV. Unless it is said below, a deep level stays put while those edges move, so its depth changes by that edge's shift.", "No positive state was found to be stable in the gap (though the crossing (+1/0) lies only 0.12 eV inside the valence band).", "At a charge of 0, it has 4 O at 2.05 Å, where Ca had 6 O at 2.29 to 2.41 Å (of which 2 O are now 2.98 Å away), and lies 0.7 Å off the site. At a charge of −2, with two unpaired electrons and 61% of the atoms' spin on two Pt, it has 4 O at 2.07 Å, where Ca had 6 O at 2.29 to 2.41 Å (of which 2 O are now 3.02 Å away), and lies 0.7 Å off the site.", "By these energies the crystal can't form from O₂ at 1000 K and 1 bar (−1.10 eV for O), so the growth that needs the least of that gas is taken, whether or not it is the best.", "At a charge of −2 the defect can capture a hole from the valence-band top, which frees 2.04 eV. Its luminescence isn't settled, since its level (−1/−2) turns on whether one of its orbitals moves with a band edge, which is in doubt, so these numbers are only for information. The atoms then move, by 17.4 amu^½ Å in mass-weighted distance, and give 0.67 eV to phonons, so the emission peaks at 1.36 eV. Of that relaxation, 0.12 eV is the correction for the cell's size, mostly for the ions' polarisation beyond it. The motion and its forces are only those within the cell. By the forces that set off that motion, the phonons' mean energy is 52 meV, and so the Huang–Rhys factor is 13. That makes the band 0.44 eV wide at half its height in the cold, and 0.50 eV at 300 K. The two states' parabolas cross 0.69 eV up, which is the classical barrier to capture without light. Any error in HSE06's gap passes into these energies. This capture is at the level (−1/−2), 2.04 eV above the valence-band top and 0.87 eV below the conduction-band bottom. That isn't among the levels above, since the state at a charge of −1 misses being stable by 0.49 eV where it comes nearest. In that state, with one unpaired electron and 37% of the atoms' spin on three Pt, it has 4 O at 2.05 Å, where Ca had 6 O at 2.29 to 2.41 Å (of which 2 O are now 3.00 Å away), and lies 0.7 Å off the site.", "Where Pt has a partly filled d or f shell, its levels are less sure, since r²SCAN misplaces such a shell. This method has missed carriers that trap themselves on low-spin Co in its oxides, so it may miss one on Pt here, and a level near a band edge may in truth be deeper. At a charge of +1 the defect misses being stable only because an empty level with a wide orbital is taken to move with the valence-band top. If that level is really the defect's own, the defect may turn positive in the gap after all.", "These numbers aren't settled, and are only for information. With the Fermi level at the valence-band top, the formation energy came out at 6.97 eV at a charge of −2. Counted from the valence-band top, the runs put the level (0/−2) at 2.53 eV.", "The energy at a charge of −2 and the levels beside it aren't settled, since they turn on whether one of its orbitals shifts with a band edge from r²SCAN to HSE06. At a charge of +1, where it isn't stable, the last carriers may be the band's own, which only so small a cell holds near the defect. Each charge's spin was chosen at a k-point that splits degenerate levels, and in PBEsol unless another came close there, so a higher one may be the true one. Only the nearest neighbours are listed, so longer bonds may be left out. In such a compound of Pt, HSE06's gap may be too wide as well as too narrow, and the levels' depths err with it. The edges' error also passes into the formation energies of charged states, and of those with a shallow or localised carrier.", "The remaining notes are on the crystal's structure and ground state.", "Learned potentials relaxed some other structures of this formula and put them higher, and DFT didn't calculate them, so one may still be lower."]}, "run_times": {"this_property": ["Our DFT code, r²SCAN single point (13 atoms, 4×4×4 k-mesh): 6 s on 4 vCPUs (AMD EPYC).", "Our DFT code, HSE06 single point with band energies (13 atoms, 108 k-points, bands at 2 k-points): 61 s on 16 vCPUs (AMD EPYC).", "Our DFT code, r²SCAN single point with band energies (13 atoms, 5×5×5 k-mesh, bands at 4 k-points): 7 s on 4 vCPUs (AMD EPYC).", "Our DFT code, r²SCAN DFPT Γ-point phonons, permittivity and Born charges with their ground state (13 atoms, 108 k-points, further k-points of its own for the field's response): 32 s on 16 vCPUs (AMD EPYC).", "pydefect, finite-size charge corrections, 24 runs: 2 to 3 s each on 4 vCPUs (AMD EPYC), summing to 54 s.", "Its runs, timed or not, include those on the perfect crystal, and any on an element, but not those behind its hull of competing phases."]}}